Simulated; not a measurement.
{"formula": "MnSnTeO6", "space_group": "P-31c", "property": "band gap", "method": {"name": "HSE06, without phonons or spin–orbit coupling, but for the values that name the coupling", "program": "dft", "known_error": "In our tests on eight chalcogenides of divalent manganese, HSE06 missed the measured gap by 0.3 eV on average, and was about 1 eV too narrow in the one oxide."}, "notes": ["Excitations within a partly filled d shell can absorb light far below this gap.", "That is with the moments along c, and is only an estimate, since a magnet's band edges may be other states in the two methods.", "The remaining notes are on the crystal's structure and ground state.", "r²SCAN+U can choose the wrong magnetic order, or give one to a crystal that really has none."], "caution": "The crystal's structure or ground state is in some doubt; see the notes after the results.", "values": {"band_gap_eV": 2.93, "gap_type": "direct", "valence_top_at": "Γ", "conduction_bottom_at": "Γ", "least_direct_gap_eV": 2.93, "band_gap_with_spin_orbit_eV": 2.93, "sizes_of_the_largest_moments_within_atomic_spheres_μB": {"Mn": 4.37}}, "measured": ["Measured on MnSnTeO6 (chiral trigonal, MnSb2O6 type, P321): ordered moment 5.1 μB (for Mn, 3 K, neutron powder diffraction)."], "structure": {"cell": {"a": 5.244, "c": 9.256}, "sites": [["Mn", "2b", 0, 0, 0], ["Sn", "2c", "1/3", "2/3", 0.25], ["Te", "2d", "2/3", "1/3", 0.25], ["O", "12i", 0.019, 0.3661, 0.6344]], "relaxed_in": "r²SCAN+U (U = 1.7 eV on Mn)", "starting_structure": "a calculated one from the Alexandria database"}, "ground_state": {"method": "r²SCAN+U", "program": "dft", "energy_above_hull_meV_per_atom": 49, "band_gap_eV": 1.99, "band_gap_with_spin_orbit_eV": 2.0, "magnetic_order": "antiferromagnetic"}, "notes_on_the_results": {"notes": ["Spin–orbit coupling doesn't change the gap in r²SCAN+U on this structure, and so is taken not to change HSE06's.", "The remaining notes are on the crystal's structure and ground state.", "The crystal lies 49 meV per atom above another structure of this formula, one from OQMD in space group P321.", "In rougher runs, whose k-points may differ, another magnetic order lies only 2.6 meV per Mn above the one that is given, and has a gap in r²SCAN+U that is about 0.3 eV narrower."]}, "run_times": {"this_property": ["HSE06 single point with band energies (18 atoms, 48 k-points, bands at 3 k-points, spin-polarised): 37 s on 16 vCPUs (AMD EPYC)."]}}